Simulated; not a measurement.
{"formula": "ZnZr2F11", "space_group": "C2/c", "property": "band gap", "method": {"name": "HSE06, without phonons or spin–orbit coupling", "program": "dft", "known_error": "We have no test on such magnets, and in our tests on 44 magnetic insulators of 3d metals HSE06 missed the measured gap by 0.7 eV on average."}, "notes": ["The least direct gap is taken within one spin.", "HSE06's band edges were sought on its k-mesh, at points where the ground state's bands lie at or near their edges, and where its own levels pointed to a narrower gap. So a place that symmetry doesn't fix is usually taken from those bands, and is only rough.", "Coordinates of k are in the reciprocal axes of the conventional cell.", "The remaining notes are on the crystal's structure and ground state.", "r²SCAN can choose the wrong magnetic order, or give one to a crystal that really has none."], "caution": "The crystal's structure or ground state is in some doubt; see the notes after the results.", "values": {"band_gap_eV": 2.24, "gap_type": "indirect, but nearly direct", "valence_top_at": "near k = (0, 0.67, 0)", "conduction_bottom_at": "zone-boundary point k = (1, 0, 0)", "least_direct_gap_eV": 2.25, "least_direct_gap_at": "zone-boundary point k = (0.5, 0.5, 0)", "sizes_of_the_largest_moments_within_atomic_spheres_μB": {"F": 0.44}}, "structure": {"cell": {"a": 12.996, "b": 8.097, "c": 9.438, "beta": 130.07}, "sites": [["Zn", "4e", 0, 0.1254, 0.25], ["Zr", "8f", 0.2421, 0.3551, 0.2123], ["F", "4c", 0.25, 0.25, 0], ["F", "8f", 0.0812, 0.0596, 0.7024], ["F", "8f", 0.0801, 0.2868, 0.1834], ["F", "8f", 0.1041, 0.4208, 0.9441], ["F", "8f", 0.1694, 0.1215, 0.5165], ["F", "8f", 0.2063, 0.3907, 0.7223]], "relaxed_in": "r²SCAN", "starting_structure": "a calculated one from the Alexandria database"}, "ground_state": {"method": "r²SCAN", "program": "dft", "energy_above_hull_meV_per_atom": 80, "band_gap_eV": 0.89, "magnetic_order": "ferromagnetic", "kind_of_order_is_decided_in_this_method": false}, "notes_on_the_results": {"notes": ["At their nearest, the two edges' k-points lie 0.26 Å⁻¹ apart.", "Both edges belong to the minority spin.", "The remaining notes are on the crystal's structure and ground state.", "The magnetic order is undecided, since the lowest states are too close to rank with confidence."]}, "run_times": {"this_property": ["HSE06 single point with band energies (28 atoms, 3×3×3 k-mesh, bands at 7 k-points, spin-polarised): 1.7 min on 16 vCPUs (AMD EPYC)."]}}